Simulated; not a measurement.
{"formula": "C22H24O6S2", "space_group": "P-1", "property": "spin–orbit splittings at the band edges", "method": {"name": "r²SCAN with spin–orbit coupling", "program": "dft", "known_error": "In our tests on 11 semiconductors with no atom heavier than tellurium, r²SCAN's split-off energies were typically 5% under the measured ones (in Carrier and Wei, arXiv:cond-mat/0403409), while its gaps are usually too narrow, and its spin splittings have had only one test against measurement (Sakano et al., arXiv:1205.3005)."}, "notes": ["The bands, and so the gap, were made self-consistent with spin–orbit coupling, with no atom moved.", "The crystal has an inversion, which with time reversal keeps every level twofold, so no band's spins are split.", "Coordinates of k are in the reciprocal axes of the conventional cell.", "The remaining notes are on the crystal's structure and ground state.", "In a crystal of molecules, the gap in r²SCAN+rVV10 was typically 35 to 45% narrower than by G₀W₀ in our tests."], "values": {"r²SCAN_gap_without_the_coupling_eV": 3.54, "r²SCAN_gap_with_the_coupling_eV": 3.54, "valence_top_at": "zone-boundary point k = (0.5, 0, −0.5)", "conduction_bottom_at": "zone-boundary point k = (0.5, 0, −0.5)", "valence_spin_splitting_meV": 0, "valence_spin_splitting_coefficient_α_eV_Å": 0, "conduction_spin_splitting_meV": 0, "conduction_spin_splitting_coefficient_α_eV_Å": 0}, "structure": {"cell": {"a": 5.522, "b": 7.252, "c": 12.322, "alpha": 90.37, "beta": 93.38, "gamma": 100.49}, "sites": [["C", "2i", 0.0147, 0.2736, 0.1286], ["C", "2i", 0.0233, 0.688, 0.7632], ["C", "2i", 0.164, 0.4186, 0.3022], ["C", "2i", 0.171, 0.8286, 0.0459], ["C", "2i", 0.2467, 0.335, 0.0884], ["C", "2i", 0.2913, 0.8538, 0.4922], ["C", "2i", 0.325, 0.0101, 0.4114], ["C", "2i", 0.3689, 0.9323, 0.2998], ["C", "2i", 0.3938, 0.4879, 0.2622], ["C", "2i", 0.4111, 0.3925, 0.6658], ["C", "2i", 0.4328, 0.4416, 0.1554], ["H", "2i", 0.0354, 0.9101, 0.0714], ["H", "2i", 0.1304, 0.448, 0.3858], ["H", "2i", 0.1263, 0.6861, 0.0769], ["H", "2i", 0.1555, 0.0678, 0.4055], ["H", "2i", 0.2021, 0.7392, 0.732], ["H", "2i", 0.2166, 0.8188, 0.2746], ["H", "2i", 0.232, 0.435, 0.669], ["H", "2i", 0.2836, 0.2994, 0.0062], ["H", "2i", 0.355, 0.8943, 0.0773], ["H", "2i", 0.3719, 0.0462, 0.242], ["H", "2i", 0.3879, 0.5112, 0.8764], ["H", "2i", 0.4584, 0.4001, 0.5811], ["O", "2i", 0.1063, 0.7353, 0.4862], ["O", "2i", 0.1828, 0.8244, 0.9306], ["O", "2i", 0.4788, 0.8341, 0.5621], ["S", "2i", 0.3393, 0.1468, 0.7064]], "relaxed_in": "r²SCAN+rVV10", "starting_structure": "a measured one from the Crystallography Open Database"}, "ground_state": {"method": "r²SCAN+rVV10", "program": "dft", "energy_above_hull_meV_per_atom": 199, "magnetic_order": "none"}, "notes_on_the_results": {"notes": ["Without the coupling, neither edge is a threefold level that lies clear of the other bands, so no split-off energy is given."]}, "run_times": {"this_property": ["r²SCAN single point, 2 runs (54 atoms): 8 s (24 k-points) and 32 s (96 k-points) on 16 vCPUs (Intel Xeon).", "r²SCAN single point with band energies, 3 runs (54 atoms, 24 k-points): from 9 s (bands at 24 k-points) to 27 s (bands at 109 k-points) on 16 vCPUs (Intel Xeon), summing to 46 s.", "r²SCAN+SOC single point with band energies (54 atoms, 24 k-points, with a search for the band edges over many further k-points): 29 s on 16 vCPUs (Intel Xeon).", "Together these used 31 vCPU-minutes."]}}